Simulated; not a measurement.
{"formula": "C3H8Cl5N2NaO2Os", "space_group": "P-1", "property": "Bader charges", "method": {"name": "r²SCAN+rVV10, with Bader's analysis of the density", "program": "our DFT code", "known_error": "In our tests on over 100 crystals, our DFT code's and VASP's mean charges of an element differed by 0.01 e in the median, and by about 0.3 e at most, in perchlorates, where our DFT code's match a calculation with all the electrons."}, "notes": ["Sites are numbered by element in the order of the structure's list, and are given only where an element's atoms differ by 0.05 e or more.", "A Bader charge is not an oxidation state: in a salt it's usually smaller, and in an alloy it also counts how the atoms share the space.", "Our own script averages the atoms' charges, and gives any maximum of the density on a bond between two like atoms of a non-metal or metalloid to those atoms.", "The values leave out spin–orbit coupling.", "The remaining notes are on the crystal's structure and ground state.", "Without a U, the gap in r²SCAN+rVV10 of a compound with moments on an open d shell can be several times too narrow.", "The magnetic orders were compared without spin–orbit coupling, which is strong on Os, and can change which is lowest.", "r²SCAN+rVV10 can choose the wrong magnetic order, or give one to a crystal that really has none."], "structure": {"cell": {"a": 6.468, "b": 6.711, "c": 13.463, "alpha": 95.71, "beta": 91.5, "gamma": 95.03}, "sites": [["Na", "2i", 0.248, 0.4515, 0.0217], ["Os", "2i", 0.2586, 0.1953, 0.2649], ["C", "2i", 0.059, 0.2461, 0.5622], ["C", "2i", 0.1211, 0.7299, 0.4922], ["C", "2i", 0.2088, 0.2186, 0.4916], ["O", "2i", 0.0826, 0.7386, 0.9973], ["O", "2i", 0.4584, 0.3516, 0.8912], ["N", "2i", 0.0762, 0.7459, 0.5887], ["N", "2i", 0.1256, 0.2246, 0.3993], ["H", "2i", 0.0764, 0.248, 0.642], ["H", "2i", 0.0988, 0.8419, 0.0536], ["H", "2i", 0.1171, 0.8066, 0.9389], ["H", "2i", 0.1709, 0.7285, 0.6482], ["H", "2i", 0.274, 0.6998, 0.4682], ["H", "2i", 0.3697, 0.1928, 0.5009], ["H", "2i", 0.4489, 0.3974, 0.8252], ["H", "2i", 0.4768, 0.2095, 0.8786], ["Cl", "2i", 0.0272, 0.0225, 0.7985], ["Cl", "2i", 0.0863, 0.4639, 0.2167], ["Cl", "2i", 0.4195, 0.1438, 0.1088], ["Cl", "2i", 0.4344, 0.9375, 0.3171], ["Cl", "2i", 0.4677, 0.5673, 0.6751]], "relaxed_in": "r²SCAN+rVV10", "starting_structure": "a measured one from the Crystallography Open Database"}, "values": {"mean_charges_e": {"Na": 0.89, "Os": 1.59, "C": 0.31, "O": -1.24, "N": -0.81, "H": 0.42, "Cl": -0.53}, "charges_of_unlike_sites_e": {"C1": 0.03, "C2": 0.46, "C3": 0.45, "N1": -0.86, "N2": -0.76, "H1": 0.14, "H2": 0.61, "H3": 0.61, "H4": 0.52, "H5": 0.14, "H6": 0.12, "H7": 0.61, "H8": 0.61, "Cl1": -0.52, "Cl2": -0.52, "Cl3": -0.59, "Cl4": -0.49, "Cl5": -0.53}, "mean_basin_volumes_Å3": {"Na": 8.7, "Os": 13.4, "C": 10.1, "O": 19.3, "N": 10.8, "H": 3.8, "Cl": 29.3}}, "ground_state": {"method": "r²SCAN+rVV10", "program": "our DFT code", "energy_above_hull_meV_per_atom": 174, "magnetic_order": "antiferromagnetic"}, "run_times": {"this_property": ["Our DFT code, r²SCAN+rVV10 single point with Bader charges (88 atoms, 36 k-points, spin-polarised): 5.6 min on 16 vCPUs (AMD EPYC)."]}}